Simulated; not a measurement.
{"formula": "C4H3N3O4", "space_group": "P2_1/c", "property": "Bader charges", "method": {"name": "r²SCAN+rVV10, with Bader's analysis of the density", "program": "our DFT code", "known_error": "In our tests on over 100 crystals, our DFT code's and VASP's mean charges of an element differed by 0.01 e in the median, and by about 0.3 e at most, in perchlorates, where our DFT code's match a calculation with all the electrons."}, "notes": ["Sites are numbered by element in the order of the structure's list, and are given only where an element's atoms differ by 0.05 e or more.", "A Bader charge is not an oxidation state: in a salt it's usually smaller, and in an alloy it also counts how the atoms share the space.", "Our own script averages the atoms' charges, and gives any maximum of the density on a bond between two like atoms of a non-metal or metalloid to those atoms.", "The remaining notes are on the crystal's structure and ground state.", "In a crystal of molecules, the gap in r²SCAN+rVV10 was typically 35 to 45% narrower than by G₀W₀ in our tests."], "values": {"mean_charges_e": {"C": 1.12, "H": 0.43, "O": -0.87, "N": -0.77}, "charges_of_unlike_sites_e": {"C1": 2.02, "C2": 1.51, "C3": 0.58, "C4": 0.37, "H1": 0.53, "H2": 0.54, "H3": 0.22, "O1": -1.23, "O2": -1.23, "O3": -0.5, "O4": -0.5, "N1": -1.31, "N2": -1.33, "N3": 0.32}, "mean_basin_volumes_Å3": {"C": 6.8, "H": 2.9, "O": 16.2, "N": 11.1}}, "structure": {"cell": {"a": 5.792, "b": 9.402, "c": 10.56, "beta": 110.13}, "sites": [["C", "4e", -0.0045, 0.0245, 0.19], ["C", "4e", 0.2338, 0.1022, 0.4217], ["C", "4e", 0.3674, 0.1549, 0.2314], ["C", "4e", 0.407, 0.1644, 0.3665], ["H", "4e", 0.0841, 0.0129, 0.6377], ["H", "4e", 0.1555, 0.0774, 0.0476], ["H", "4e", 0.4941, 0.2007, 0.1877], ["O", "4e", 0.1796, 0.0404, 0.8875], ["O", "4e", 0.2476, 0.1003, 0.5404], ["O", "4e", 0.2456, 0.707, 0.6077], ["O", "4e", 0.3107, 0.7227, 0.9277], ["N", "4e", 0.0339, 0.0394, 0.3243], ["N", "4e", 0.1714, 0.0886, 0.1477], ["N", "4e", 0.3713, 0.7315, 0.0513]], "relaxed_in": "r²SCAN+rVV10", "starting_structure": "a measured one from the Crystallography Open Database"}, "ground_state": {"method": "r²SCAN+rVV10", "program": "our DFT code", "energy_above_hull_meV_per_atom": 334, "magnetic_order": "none"}, "notes_on_the_results": {"notes": ["The remaining notes are on the crystal's structure and ground state.", "Its volume ends 6% smaller than in the measured structure from which it began. The calculation leaves out thermal and zero-point expansion."]}, "run_times": {"this_property": ["Our DFT code, r²SCAN+rVV10 single point with Bader charges (56 atoms, 72 k-points): 20 s on 16 vCPUs (AMD EPYC)."]}}